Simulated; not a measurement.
{"formula": "Pb2YSbO6", "space_group": "Fm-3m", "property": "Bader charges", "method": {"name": "r²SCAN, with Bader's analysis of the density", "program": "our DFT code", "known_error": "In our tests on over 100 crystals, our DFT code's and VASP's mean charges of an element differed by 0.01 e in the median, and by about 0.3 e at most, in perchlorates, where our DFT code's match a calculation with all the electrons."}, "notes": ["A Bader charge is not an oxidation state: in a salt it's usually smaller, and in an alloy it also counts how the atoms share the space.", "Our own script averages the atoms' charges, and gives any maximum of the density on a bond between two like atoms of a non-metal or metalloid to those atoms.", "The values leave out spin–orbit coupling.", "The remaining notes are on the crystal's structure and ground state.", "The gap in r²SCAN is typically 20 to 30% too narrow, by our tests.", "With spin–orbit coupling a gap in r²SCAN is usually too narrow, so it needn't be nearer the real one than the gap without."], "values": {"mean_charges_e": {"Pb": 1.4, "Y": 2.24, "Sb": 3.11, "O": -1.36}, "mean_basin_volumes_Å3": {"Pb": 21.6, "Y": 11.4, "Sb": 8.4, "O": 13.6}}, "structure": {"cell": {"a": 8.333}, "sites": [["Pb", "8c", 0.25, 0.25, 0.25], ["Y", "4a", 0, 0, 0], ["Sb", "4b", 0.5, 0.5, 0.5], ["O", "24e", 0.2637, 0, 0]], "relaxed_in": "r²SCAN", "starting_structure": "a calculated one from the Materials Cloud three-dimensional crystals database, as copied in the data set Massive Atomic Diversity"}, "ground_state": {"method": "r²SCAN", "program": "our DFT code", "energy_above_hull_meV_per_atom": 66, "magnetic_order": "none"}, "notes_on_the_results": {"notes": ["The remaining notes are on the crystal's structure and ground state.", "Another structure of this formula, a measured one (COD 4338415) in space group C2/c, lies 54 meV per atom below the crystal."]}, "run_times": {"this_property": ["Our DFT code, r²SCAN single point with Bader charges (10 atoms, 7×7×7 k-mesh): 9 s on 4 vCPUs (AMD EPYC)."]}}